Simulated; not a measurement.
{"formula": "AgZn2AlSe4", "space_group": "I-42m", "property": "self-trapping of a carrier as a small polaron", "of": {"carrier": "hole"}, "method": {"name": "r²SCAN supercell at one k-point, searched from several distortions in PBEsol, with the carrier's self-interaction avoided by taking its energy from an orbital of the distorted, neutral cell and its forces from a run with a twentieth of it", "program": "VASP 6.6.1, with our DFT code for the permittivities", "known_error": "In 34 cases in oxides and halides, of which only three were free holes, it agreed with measurement on whether a carrier traps itself."}, "notes": ["A starting distortion around a single atom was calculated for Se and Ag, and for no other element.", "The remaining notes are on the crystal's structure and ground state.", "r²SCAN puts Cu's and Ag's filled d levels too high, so such a compound's gap is typically 0.6 to 1.1 eV too narrow, and can close."], "values": {"trapping_energy_eV": 0.0}, "structure": {"cell": {"a": 5.813, "c": 11.202}, "sites": [["Ag", "2a", 0, 0, 0], ["Zn", "4d", 0, 0.5, 0.25], ["Al", "2b", 0, 0, 0.5], ["Se", "8i", 0.2328, 0.2328, 0.3714]], "relaxed_in": "r²SCAN", "starting_structure": "a calculated one, made by putting other elements into a structure from the Materials Project or the Crystallography Open Database and relaxing it with the learned potential PET-OMat"}, "ground_state": {"method": "r²SCAN", "program": "our DFT code", "energy_above_hull_meV_per_atom": 10, "magnetic_order": "none"}, "notes_on_the_results": {"notes": ["The supercell has 48 atoms, and its images lie 10.8 Å apart. In that cell, at one mean-value k-point, away from Γ, VASP relaxed four starting distortions with PBEsol, in which none bound the hole, and then the likeliest of them with r²SCAN. In r²SCAN, at that k-point, the undistorted cell's highest filled orbital is 63% on Se, 29% on Ag and 7% on Zn, counting only what lies within spheres about the atoms.", "No self-trapped hole was found. From the likeliest starting structure it spread too far to count as localised in both functionals, even when the forces that it exerts on the atoms were artificially increased. So the trapping energy is given as 0. A large polaron, wider than the cell, isn't ruled out."]}, "run_times": {"this_property": ["Our DFT code, r²SCAN single point (8 atoms, 75 k-points): 8 s on 4 vCPUs (Intel Xeon Platinum 8488C).", "Our DFT code, r²SCAN DFPT Γ-point phonons, permittivity and Born charges with their ground state (8 atoms, 75 k-points, 7×7×7 k-mesh for the density and further k-points of its own for the field's response): 45 s on 16 vCPUs (AMD EPYC).", "pydefect, finite-size charge corrections, 2 runs: 2 s each on 4 vCPUs (AMD EPYC)."]}}